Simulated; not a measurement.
{"formula": "Sc12Ni6Ag", "space_group": "Im-3", "property": "Bader charges", "method": {"name": "r²SCAN, with Bader's analysis of the density", "program": "our DFT code", "known_error": "In our tests on over 100 crystals, our DFT code's and VASP's mean charges of an element differed by 0.01 e in the median, and by about 0.3 e at most, in perchlorates, where our DFT code's match a calculation with all the electrons."}, "notes": ["A Bader charge is not an oxidation state: in a salt it's usually smaller, and in an alloy it also counts how the atoms share the space.", "Our own script averages the atoms' charges, and gives any maximum of the density on a bond between two like atoms of a non-metal or metalloid to those atoms.", "Electrons between the atoms, as in an electride, count as an atom's unless the density has a maximum there."], "caution": "The crystal's structure or ground state is in some doubt; see the notes after the results.", "values": {"mean_charges_e": {"Sc": 1.25, "Ni": -1.93, "Ag": -2.57}, "mean_basin_volumes_Å3": {"Sc": 14.2, "Ni": 24.3, "Ag": 38.4}, "electrons_outside_the_atoms_per_formula_unit": 0.82}, "structure": {"cell": {"a": 8.982}, "sites": [["Sc", "24g", 0, 0.1866, 0.2979], ["Ni", "12e", 0.1312, 0, 0.5], ["Ag", "2a", 0, 0, 0]], "relaxed_in": "r²SCAN", "starting_structure": "a calculated one from the Alexandria database"}, "ground_state": {"method": "r²SCAN", "program": "our DFT code", "energy_above_hull_meV_per_atom": 41, "magnetic_order": "ferromagnetic", "kind_of_order_is_decided_in_this_method": false}, "notes_on_the_results": {"notes": ["The density has maxima away from the nuclei, whose 0.82 electrons per formula unit belong to no atom.", "The basins leave out 2% of the cell, where the density is under 0.001 electrons per bohr³ or belongs to no atom.", "The remaining notes are on the crystal's structure and ground state.", "The magnetic order is undecided, since a rougher run with opposed spins, which are slight within the atomic spheres, ended near or below parallel spins and wasn't followed up. DFT often gives a metal weak moments that the real one lacks, so this one's may not be real."]}, "run_times": {"this_property": ["Our DFT code, r²SCAN single point with Bader charges (19 atoms, 256 k-points, spin-polarised): 50 s on 16 vCPUs (Intel Xeon)."]}}